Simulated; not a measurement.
{"formula": "Sc4Pt", "space_group": "I4/m", "property": "altermagnetism and spin splitting", "method": {"name": "r²SCAN", "program": "dft", "known_error": "Its classing of a given order agreed with a second analysis for all 137 antiferromagnets in our tests, so it is as sure as the calculated order and structure."}, "notes": ["The values leave out spin–orbit coupling."], "caution": "Some of these results are doubtful; see the notes after them.", "values": {"is_altermagnet": false, "largest_spin_moment_within_a_sphere_μB": 0.2, "best_other_order_less_best_altermagnet_meV_per_magnetic_atom": null}, "structure": {"cell": {"a": 8.059, "c": 3.377}, "sites": [["Sc", "8h", 0.2332, 0.4208, 0], ["Pt", "2a", 0, 0, 0]], "relaxed_in": "r²SCAN", "starting_structure": "a calculated one from the Alexandria database"}, "ground_state": {"method": "r²SCAN", "program": "dft", "energy_above_hull_meV_per_atom": 77, "magnetic_order": "antiferromagnetic"}, "notes_on_the_results": {"notes": ["In the calculated order, spins are opposed in all of the Sc–Sc pairs at 3.17 Å and in all at 3.24 Å. The real crystal's pattern can be another.", "It isn't an altermagnet, since a translation takes one spin's atoms to the other's, which makes the two spins' bands the same at every k-point. Of the orders that were searched, the best altermagnet lies within 4 meV per Sc of it, which is too close to rank. That compares the best order of each sort on the structure and k-points of the search's rougher runs, and so leaves out what each gains by relaxing.", "The remaining notes are on the crystal's structure and ground state.", "DFT often gives a metal weak moments that the real one lacks, so this one's may not be real."]}}